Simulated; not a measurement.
{"formula": "BaZnOSe", "space_group": "P3m1", "property": "spin–orbit splittings at the band edges", "method": {"name": "r²SCAN with spin–orbit coupling", "program": "dft", "known_error": "In our tests on 11 semiconductors with no atom heavier than tellurium, r²SCAN's split-off energies were typically 5% under the measured ones (in Carrier and Wei, arXiv:cond-mat/0403409), while its gaps are usually too narrow, and its spin splittings have had only one test against measurement (Sakano et al., arXiv:1205.3005)."}, "notes": ["The bands, and so the gap, were made self-consistent with spin–orbit coupling, with no atom moved.", "The remaining notes are on the crystal's structure and ground state.", "The gap of an oxide of Zn, Cd, In or tetravalent Sn in r²SCAN is often half the real one."], "caution": "The crystal's structure or ground state is in some doubt; see the notes after the results.", "values": {"r²SCAN_gap_without_the_coupling_eV": 2.43, "r²SCAN_gap_with_the_coupling_eV": 2.32, "valence_top_at": "Γ", "conduction_bottom_at": "Γ", "valence_split_off_energy_eV": 0.29, "valence_spin_splitting_meV": 0, "valence_spin_splitting_coefficient_α_eV_Å": "under 0.05", "conduction_spin_splitting_meV": 0, "conduction_spin_splitting_coefficient_α_eV_Å": 0.15}, "structure": {"cell": {"a": 4.149, "c": 6.158}, "sites": [["Ba", "1a", 0, 0, 0], ["Zn", "1b", "1/3", "2/3", 0.442], ["O", "1b", "1/3", "2/3", 0.1351], ["Se", "1c", "2/3", "1/3", 0.5842]], "relaxed_in": "r²SCAN", "starting_structure": "a calculated one from the Alexandria database"}, "ground_state": {"method": "r²SCAN", "program": "dft", "energy_above_hull_meV_per_atom": 63, "magnetic_order": "none"}, "notes_on_the_results": {"notes": ["Without the coupling, the valence edge at Γ has three levels within 234 meV. With it, the second pair of levels there lies 140 meV lower than the first, and the third 425 meV lower. That fits one threefold level which the crystal field has split, with a split-off energy of 290 meV, though the levels' orbitals weren't examined.", "Without the coupling, the conduction edge isn't a threefold level that lies clear of the other bands, so it gets no split-off energy.", "Spins at the valence edge: the band's two branches lie within 1 meV of each other. Near Γ they have no splitting that is linear in k, or one with a coefficient under 0.05 eV Å. The fit gives about 0.009, which is too small to be resolved here.", "Spins at the conduction edge: the band's two branches lie within 1 meV of each other. Near Γ they part by 2αk, with a linear coefficient α of 0.15 eV Å across [0 0 1] and next to nothing along it. The spins circle round the point at right angles to k, in Rashba's pattern. Their component along any one axis makes up at most 50% of their squared length, with each direction of k weighted by its splitting squared. Rashba's pattern makes up 100% of the spins' squared length, with the same weights.", "The remaining notes are on the crystal's structure and ground state.", "Another structure of this formula, one from OQMD in space group P6_3mc, lies 25 meV per atom below the crystal."]}, "run_times": {"this_property": ["r²SCAN+SOC single point with band energies (4 atoms, 144 k-points, with a search for the band edges over many further k-points): 9 s on 16 vCPUs (AMD EPYC)."]}}